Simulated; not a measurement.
{"title": "AsH₃(g) → AsH₂* + H*, at the two atoms of one dimer (bare Si and bare As) on Si(001)-2×1", "sort": "dissociative adsorption", "process": "epitaxy on Si from the vapour, or its doping, pretreatment or contamination", "equation": "AsH₃(g) → AsH₂* + H*", "surface": "Si(001)-2×1: rows of dimers, eight to a cell. It is clean. The site is the two atoms of one dimer (Si and As), which are bare. In the equation, * marks a group on the surface.", "molecules": ["arsine"], "series": [{"series": "dissociative adsorption, as the site's atoms change (reaction: AsH₃(g) → AsH₂* + H*; crystal: Si; face: (001)-2×1; cover of the other sites: none; site: the two atoms of one dimer)", "what_changes": "the site's atoms", "here": "at the two atoms of one dimer (bare Si and bare As)"}, {"series": "dissociative adsorption, as the reaction changes (crystal: Si; face: (001)-2×1; cover of the other sites: none; at the two atoms of one dimer (bare Si and bare As))", "what_changes": "the reaction", "here": "AsH₃(g) → AsH₂* + H*"}], "method": {"slab": "The slab has 7 atomic layers, and was built at the bulk's r²SCAN+rVV10 lattice constants. Its lowest two layers are held, as is the underside's ending of H. The top's reconstruction and cover were chosen, and weren't tested against others. For this record DFT relaxed all but the 64 held atoms of the slab's 144 (Si₁₁₁AsH₃₂), in a periodic cell of 15.37 by 15.37 Å at 90° (2.36 nm²) that is 25 Å high.", "dft": "Plane-wave PAW DFT in our DFT code, with a cutoff of 510 eV (around which the plane waves fade out), the single k-point (0.25, 0.25), Gaussian smearing of 0.02 eV and a dipole correction. Each gas is one molecule in a box, at the same cutoff. Structures were converged on r²SCAN+rVV10's own forces, to 0.03 eV/Å unless a doubt says otherwise, by our optimiser, in which a learned potential only chooses the next point. Each energy is then a single point with a search for lower electronic states, magnetic ones included. The values in HSE06-D3(BJ), rev-vdW-DF2 and RPBE are such single points on r²SCAN+rVV10's structures, and not those methods' own minima or saddles. RPBE has no dispersion term, so can put a state that dispersion binds, as it does a large adsorbed molecule, far too high.", "search": "Paths were searched with the potential PET-MAD (PET-MAD-S 1.6, learned from r²SCAN without spin), with D3(BJ) added. From 2 choices of reacting atoms it relaxed 981 poses with the bonds half made, tried to climb from 130 of them to saddles, and drove the bonds from 90 other starts, and found 99 paths, repeats included. The choices were of these sorts: AsH₂ goes to the Si atom and H to the As atom; AsH₂ goes to the As atom and H to the Si atom. Some of those tries were on this slab with its other bare atoms of group IV capped by H, since the potential can let them catch the fragments. A saddle from there was only a first guess on the bare slab. 6 of the lowest paths were then tried in DFT. A path, or another reaction altogether, may exist.", "zero_point_terms": "They are harmonic, from the vibrations of 10 atoms at and around the reacting bonds, with all the others held. Each is for r²SCAN+rVV10's own states, and needn't suit a method whose value is between others. ", "warnings": "The optimiser's points go through the program's interface for dynamics, which can warn of a trajectory's energy whenever the search jumps to an unrelated structure. A real change of electronic state at a given structure shows against its single point, and is then listed as a doubt."}, "known_errors": ["This sort of step missed our check against measurements. Against 3 measured activation energies of hydrides' and HCl's sticking on Si(001) and Ge(001), with zero-point terms added and the lowest of our mechanisms for each, r²SCAN+rVV10 was off by 0.33 eV on average (98% of their mean size), and too low in each. On the same structures the error was 0.26 eV (77%) in HSE06-D3(BJ), 0.21 eV (62%) in rev-vdW-DF2, 0.19 eV (57%) in RPBE. An apparent activation energy of sticking is only a rough measure of the saddle's energy from the gas.", "In 94 random steps of this kind, a second search with two to four times the tries found a path more than 0.1 eV lower, or one with no barrier, in 6, where barriers averaged 1.0 eV. Six slower ones hadn't ended, and neither search can find a mechanism that wasn't among its routes.", "On our structures, mostly of non-metals, VASP's single points repeated 133 of r²SCAN+rVV10's barriers to 0.008 eV on average (1% of their mean size), and 159 reaction energies to 0.012 eV (1%). A finer k-mesh moved such values by under 0.01 eV on average (under 1%), and by 0.17 eV at most.", "Energies are electronic ones, extrapolated to no smearing, with no zero-point, thermal or entropy terms and no spin–orbit coupling. They hold for this slab and coverage, and the slab's size wasn't varied for this case."], "doubts": ["Some of these results are doubtful; see the notes after them."], "reacting_bonds": {"where_the_product's_search_began": "AsH₂ goes to the As atom and H to the Si atom", "bonds_to_form": ["As145–As12", "H146–Si11"], "bonds_to_break": ["As145–H146"]}, "outcome": "No path for this step was found, so the barrier is unknown. One search ended thus: “The search hadn't ended after 540 DFT calculations.” The product is the lowest that a separate search with the potential found, relaxed by DFT.", "values": [{"quantity": "barrier", "definition": "No path was found.", "eV": null}, {"quantity": "adsorption energy", "definition": "The energy of the adsorbed complex less that of the reactants apart. It's negative where the gas binds, before it reacts. Only places near the reacting sites were searched.", "eV": {"r²SCAN+rVV10": -1.03, "HSE06-D3(BJ)": -1.22, "rev-vdW-DF2": -0.87, "RPBE": -0.44}, "agreement": "The slab's 3 methods with dispersion agree on the sign, and span 0.35 eV, or 34% of r²SCAN+rVV10's value. RPBE, without dispersion, has the same sign as r²SCAN+rVV10.", "zero_point_term_to_add_eV": {"r²SCAN+rVV10": 0.06}}, {"quantity": "reaction energy", "definition": "The energy of the surface after the step less that of the reactants apart. It's negative where the step releases energy. The surface after is the lowest of 2 relaxed forms.", "eV": {"r²SCAN+rVV10": -1.36, "HSE06-D3(BJ)": -1.48, "rev-vdW-DF2": -1.3, "RPBE": -0.81}, "agreement": "The slab's 3 methods with dispersion agree on the sign, and span 0.18 eV, or 13% of r²SCAN+rVV10's value. RPBE, without dispersion, has the same sign as r²SCAN+rVV10.", "zero_point_term_to_add_eV": {"r²SCAN+rVV10": 0.06}}], "notes": ["HSE06-D3(BJ)'s values are less sure, since the program warned of the surface before the step, the adsorbed complex and the surface after the step (dispersion reference change, gap may close)."], "states": {"about": "All of these are r²SCAN+rVV10's, unless a key names another method. An atom's number is its place in the cell, and a bonded neighbour is any atom within about 1.3 times the sum of the covalent radii, which at a saddle can be a mere contact. Energies count from the surface before the step, with any arriving gas far away. Stiff vibrations are the harmonic ones above 1300 cm⁻¹, of the atoms around the reacting bonds alone. Bader's charges are left out where their basins were doubtful, and on a slab with covalent bonds between like atoms, where their signs can mislead. Löwdin's are on another scale, and are too positive by the electrons that their orbitals miss, as their mean shows. Atoms' moments are Hirshfeld's. A slab's gap and edges are those of the whole thin slab at its k-points, surface states and underside included, so they aren't the material's own. Those points omit Γ, so they can overstate even the slab's gap, and serve only to compare states. Where a molecule has no bound empty level, its LUMO is a state of its box. The dipole is the whole cell's, and is positive where its positive end is on top.", "in_order": [{"state": "the surface before the step", "is": "a minimum", "bonded_neighbours_Å": {"Si11": "Si23 2.35, Si27 2.35, As12 2.42", "As12": "Si11 2.42, Si28 2.43, Si24 2.43"}, "loewdin_charges_e": {"Si11": 0.14, "As12": -0.1, "mean of all atoms": 0.04}, "moments_muB": {"cell": 1.0, "Si11": 0.56}, "gap_eV": {"r²SCAN+rVV10": 0.6, "HSE06-D3(BJ)": 0.96}, "band_edges_from_the_vacuum_eV": {"r²SCAN+rVV10": {"highest_filled": -5.32, "lowest_empty": -4.72}, "HSE06-D3(BJ)": {"highest_filled": -5.47, "lowest_empty": -4.52}}, "dipole_e_Å": -0.32}, {"state": "the arriving gas", "is": "a molecule of AsH₃", "lengths_Å": {"As145–H146": 1.52}, "stiff_vibrations_per_cm": [2189, 2204, 2204], "bonded_neighbours_Å": {"As145": "H148 1.52, H147 1.52, H146 1.52", "H146": "As145 1.52"}, "loewdin_charges_e": {"As145": 0.09, "H146": 0.03, "mean of all atoms": 0.04}, "homo_lumo_gap_eV": {"r²SCAN+rVV10": 6.79, "HSE06-D3(BJ)": 6.85}}, {"state": "the adsorbed complex", "is": "a minimum off the path, the lowest that was found with the gas whole, which may lie at another site", "energy_eV": -1.03, "lengths_Å": {"As145–H146": 1.5, "As145–Si13": 2.42, "As145–Si25": 3.7}, "stiff_vibrations_per_cm": [2115, 2260, 2279], "bonded_neighbours_Å": {"Si13": "Si29 2.36, Si25 2.36, Si14 2.43, As145 2.42", "Si25": "Si41 2.34, Si13 2.36, Si44 2.38, Si9 2.39", "As145": "H147 1.50, H146 1.50, H148 1.51, Si13 2.42", "H146": "As145 1.50"}, "loewdin_charges_e": {"Si13": 0.12, "Si25": 0.03, "As145": 0.44, "H146": 0.07, "mean of all atoms": 0.04}, "moments_muB": {"cell": 1.0, "Si11": 0.56}, "gap_eV": {"r²SCAN+rVV10": 0.69, "HSE06-D3(BJ)": 1.04}, "dipole_e_Å": 0.18, "other_bonds_since_the_reactants": "Si13–As145 formed"}, {"state": "the surface after the step", "is": "a minimum", "energy_eV": -1.36, "lengths_Å": {"As145–As12": 2.44, "H146–Si11": 1.49, "As145–H146": 3.66}, "stiff_vibrations_per_cm": [2120, 2139, 2175], "bonded_neighbours_Å": {"Si11": "H146 1.49, Si23 2.35, Si27 2.35, As12 2.44", "As12": "Si28 2.42, Si24 2.43, Si11 2.44, As145 2.44", "As145": "H147 1.52, H148 1.53, As12 2.44", "H146": "Si11 1.49"}, "loewdin_charges_e": {"Si11": 0.25, "As12": 0.1, "As145": 0.14, "H146": -0.04, "mean of all atoms": 0.04}, "moments_muB": {"cell": 1.0, "Si4": 0.15, "Si7": 0.13, "Si15": 0.11}, "gap_eV": {"r²SCAN+rVV10": 0.12, "HSE06-D3(BJ)": 0.17}, "band_edges_from_the_vacuum_eV": {"r²SCAN+rVV10": {"highest_filled": -4.63, "lowest_empty": -4.52}, "HSE06-D3(BJ)": {"highest_filled": -4.52, "lowest_empty": -4.35}}, "dipole_e_Å": -0.08}]}, "structures": {"about": "Positions in Å of the reacting groups and the atoms that hold them, with the vacuum along +z. The slab is periodic in its plane, so two bonded atoms may be printed a cell apart. The minima and saddles are r²SCAN+rVV10's.", "the surface before the step": "Si11 8.58 7.69 14.90; As12 10.98 7.69 15.19; Si23 7.80 5.79 13.76; Si24 11.39 5.75 13.78; Si27 7.80 9.58 13.75; Si28 11.39 9.62 13.78", "the surface after the step": "Si11 8.44 7.69 14.94; As12 10.88 7.69 14.86; Si23 7.79 5.77 13.74; Si24 11.40 5.62 13.71; Si27 7.79 9.61 13.74; Si28 11.40 9.76 13.71; As145 11.69 7.82 17.16; H146 8.11 7.69 16.39; H147 11.74 6.30 17.23; H148 13.13 7.89 16.65"}, "notes_on_the_results": {"doubts": ["In the adsorbed complex the molecule is bonded to Si13, outside the named site. So a value that counts from or to that complex isn't this site's own."]}, "run_times": ["relaxations with the learned potential PET-MAD and D3(BJ) (144 atoms): 69 s on 8 vCPUs (AMD EPYC).", "r²SCAN+rVV10 relaxation in our DFT code, with the learned potential PET-MAD choosing the steps, 10 runs (144 to 148 atoms): 234 to 1,541 s each on 16 vCPUs (AMD EPYC, Intel Xeon).", "r²SCAN+rVV10 single point in our DFT code, with a search for lower electronic states, 10 runs (144 to 148 atoms): 174 to 806 s each on 16 vCPUs (AMD EPYC, Intel Xeon).", "search for the step's paths with the learned potential PET-MAD and D3(BJ), 6 runs (148 to 162 atoms): 5,038 to 7,693 s each on 16 vCPUs (AMD EPYC, Intel Xeon).", "r²SCAN+rVV10 relaxation of a molecule in our DFT code, with the learned potential PET-MAD choosing the steps (4 atoms): 14 s on 8 vCPUs (AMD EPYC).", "r²SCAN+rVV10 single point of a molecule in our DFT code, with a search for lower electronic states (4 atoms): 15 s on 8 vCPUs (AMD EPYC).", "r²SCAN+rVV10 search for saddles and their ends in our DFT code, with the learned potential PET-MAD choosing the steps, 2 runs (148 atoms): 33,875 to 42,682 s each on 16 vCPUs (AMD EPYC).", "search for the lowest product with the learned potential PET-MAD and D3(BJ) (148 atoms): 501 s on 16 vCPUs (AMD EPYC).", "rev-vdW-DF2 single point of a molecule in our DFT code, with a search for lower electronic states (4 atoms): 11 s on 8 vCPUs (AMD EPYC).", "RPBE single point of a molecule in our DFT code, with a search for lower electronic states (4 atoms): 7 s on 8 vCPUs (AMD EPYC).", "HSE06-D3(BJ) single point of a molecule in our DFT code, with a search for lower electronic states (4 atoms): 12 s on 8 vCPUs (AMD EPYC).", "rev-vdW-DF2 single point in our DFT code, with a search for lower electronic states, 4 runs (144 to 148 atoms): 115 to 554 s each on 16 vCPUs (AMD EPYC, Intel Xeon).", "RPBE single point in our DFT code, with a search for lower electronic states, 4 runs (144 to 148 atoms): 79 to 241 s each on 16 vCPUs (AMD EPYC, Intel Xeon).", "HSE06-D3(BJ) single point in our DFT code, with a search for lower electronic states (144 atoms): 25 s on one H200.", "HSE06-D3(BJ) single point in our DFT code, with a search for lower electronic states, 3 runs (148 atoms): 22 to 25 s each on one H100.", "r²SCAN+rVV10 force constants by finite differences in our DFT code, 4 runs (144 to 148 atoms): 960 to 2,115 s each on 16 vCPUs (AMD EPYC, Intel Xeon).", "r²SCAN+rVV10 force constants by finite differences in our DFT code (4 atoms): 38 s on 8 vCPUs (AMD EPYC)."]}